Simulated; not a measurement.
{"formula": "HfZr3O8", "space_group": "P1", "property": "point defect", "of": {"defect": "interstitial O"}, "method": {"name": "HSE06 supercell at one k-point, with the atoms relaxed from where r²SCAN left them after a search in PBEsol, and corrected for its size, with r²SCAN's changes of energy in a larger supercell of 192 atoms", "program": "VASP 6.6.1, with our DFT code for the band gap and the permittivities, and pydefect 0.10.1 for the correction", "known_error": "This sort of defect wasn't checked systematically, but donors' levels deeper than 0.1 eV were 0.3 eV from measured ones on average, and anion vacancies' 0.5 eV; those tests had no larger supercell and no relaxation in the hybrid."}, "notes": ["Charges from +2 to −2 were calculated, in a supercell of 96 atoms whose images lie 10.6 Å apart. There, at one mean-value k-point, away from Γ, VASP relaxed 83 defect structures with PBEsol, and then, with r²SCAN, the best at each charge that the defect held. A relaxation stops, often at its first step in the second functional, once it is predicted to gain under 4 meV more in the first or 8 meV in the second, and that gain is counted. One that runs out of steps may have up to 50 meV left. The size correction (after Kumagai and Oba) uses a static permittivity of 21 to 27 by axis.", "Each charge's spin was chosen in PBEsol, at a k-point that splits degenerate levels, so a higher one may be the true one. Only its likeliest places were calculated, so a lower one may have been missed. Only the nearest neighbours are listed, so longer bonds may be left out.", "The remaining notes are on the crystal's structure and ground state.", "The gap in r²SCAN is typically 20 to 30% too narrow, by our tests."], "caution": "Some of these results are doubtful; see the notes after them.", "values": {"host_band_gap_eV": 5.56, "stable_charges": null, "transition_levels": [{"charges": "+2/0", "above_valence_band_eV": 0.95, "below_conduction_band_eV": 4.61}, {"charges": "0/-2", "above_valence_band_eV": 2.31, "below_conduction_band_eV": 3.25}]}, "structure": {"cell": {"a": 5.062, "b": 5.088, "c": 5.276, "alpha": 89.92, "beta": 89.98, "gamma": 89.85}, "sites": [["Hf", "1a", 0, 0, 0], ["Zr", "1a", 0.0015, 0.4996, 0.5627], ["Zr", "1a", 0.534, 0.9992, 0.501], ["Zr", "1a", 0.5339, 0.4999, 0.0624], ["O", "1a", 0.1996, 0.8585, 0.6688], ["O", "1a", 0.2, 0.3551, 0.8999], ["O", "1a", 0.3337, 0.8597, 0.1672], ["O", "1a", 0.3392, 0.361, 0.4006], ["O", "1a", 0.732, 0.7508, 0.8025], ["O", "1a", 0.7329, 0.2495, 0.7626], ["O", "1a", 0.8059, 0.7519, 0.3005], ["O", "1a", 0.807, 0.2502, 0.261]], "relaxed_in": "r²SCAN", "starting_structure": "an ordered model of a disordered alloy, made by putting other elements into a structure from the Materials Project or the Crystallography Open Database and relaxing it with the learned potential PET-OMat"}, "ground_state": {"method": "r²SCAN", "program": "our DFT code", "energy_above_hull_meV_per_atom": 18, "magnetic_order": "none"}, "notes_on_the_results": {"notes": ["VASP then relaxed the perfect cell and five of the defect's structures in HSE06, on the same lattice. The perfect cell's atoms moved by up to 0.02 Å, which gained 0.04 eV, and the defect's structures were given the same moves beforehand. The valence-band top is the perfect cell's highest level, moved by r²SCAN's step from its k-point to the true top. The gap of 5.56 eV is HSE06's by our DFT code on r²SCAN's structure, plus the 0.02 eV by which relaxing widened it at the cell's k-point. These values leave out spin–orbit coupling, which hardly changes the ground state's gap.", "The study in r²SCAN has these doubts. A separate search, for the crystal's doping limits, found this defect lower in the first supercell, with a formation energy at the valence-band top of 12.20 eV at a charge of −3. So which charges are stable isn't settled, nor is any level or energy that this undercuts. The hybrid started only from its structures, so a level beside a charge of −3 isn't settled here either.", "With r²SCAN, VASP also relaxed the states that are stable or nearly so in a larger supercell, of 192 atoms whose images lie 14.3 Å apart, and corrected them likewise. That changed their energies by +0.11 eV at +2, 0.00 eV at +1, −0.04 eV at 0, −0.06 eV at −1 and +0.01 eV at −2. HSE06 wasn't run in that cell, and its energies at those charges are given the same changes.", "As the Fermi level rises through the gap, the defect's charge seems to go from +2 to 0, then −2. (+2/0) lies 0.95 eV above the valence-band top and 4.61 eV below the conduction-band bottom. It takes more than one electron at once (negative U), and there the charge +1 lies 0.21 eV higher. (0/−2) lies 2.31 eV above the valence-band top and 3.25 eV below the conduction-band bottom. It takes more than one electron at once (negative U), and there the charge −1 lies 0.58 eV higher.", "Counting from the valence-band top, the study from r²SCAN's energies, in HSE06's gap of 5.54 eV on r²SCAN's structure, has (+2/+1) at 0.79 eV; (+1/0) at 0.82 eV; (0/−2) at 2.18 eV.", "At a charge of −2, it has 3 Zr at 2.10 to 2.13 Å and 5 O at 2.27 to 2.50 Å, and one O atom has moved 0.9 Å away from it. At a charge of 0, it has 1 O at 1.43 Å, and one O atom has moved 0.7 Å away from it. At a charge of +2, it has 1 O at 1.46 Å, and one O atom has moved 1.2 Å away from it.", "The defect's own relaxation in HSE06 gained 0.07 eV at +2, 0.16 eV at +1, 0.07 eV at 0, 0.03 eV at −1 and 0.02 eV at −2.", "The following capture's numbers are only for information, and aren't settled, since one of its two states isn't counted as stable. At a charge of +2 the defect can capture an electron from the conduction-band bottom, which frees 4.40 eV. The atoms then rearrange, by 18.8 amu^½ Å in mass-weighted distance, and give 3.96 eV to phonons, so the emission peaks at 0.44 eV. Of that relaxation, 0.24 eV is the correction for the cell's size, mostly for the ions' polarisation beyond it. The motion and its forces are only those within the cell. An atom moves by 1.5 Å or more, so that distance is too long if a like site lies nearer. By the forces that set off that motion, the phonons' mean energy is 47 meV, and so the Huang–Rhys factor is 84. That makes the band 1.02 eV wide at half its height in the cold, and 1.20 eV at 300 K. The two states' parabolas cross 0.01 eV up, which is the classical barrier to capture without light. Any error in HSE06's gap passes into these energies. This capture is at the level (+2/+1), 1.16 eV above the valence-band top and 4.40 eV below the conduction-band bottom. That isn't among the levels above, since the state at a charge of +1 misses being stable by 0.21 eV where it comes nearest. In that state, with one unpaired electron and 82% of the atoms' spin on two O, it has 1 O at 1.31 Å, and one O atom has moved 0.7 Å away from it.", "HSE06 often makes so wide a gap too narrow, by a few tenths of an eV or, in the widest, by over 2 eV, so levels may lie further from one edge or both than is given, and one just inside the true gap may be missed."]}, "run_times": {"this_property": ["Our DFT code, r²SCAN single point (12 atoms, 72 k-points): 7 s on 4 vCPUs (AMD EPYC 9R45).", "Our DFT code, HSE06 single point with band energies (12 atoms, 36 k-points, bands at 8 k-points): 76 s on 16 vCPUs (AMD EPYC).", "Our DFT code, r²SCAN single point with band energies (12 atoms, 128 k-points, bands at 4 k-points): 14 s on 4 vCPUs (Intel Xeon 6975P-C).", "Our DFT code, r²SCAN DFPT Γ-point phonons, permittivity and Born charges with their ground state (12 atoms, 72 k-points, further k-points of its own for the field's response): 3.4 min on 4 vCPUs (Intel Xeon Platinum 8259CL).", "pydefect, finite-size charge corrections, 70 runs: 2 to 3 s each on 4 vCPUs, summing to 3.0 min.", "Its runs, timed or not, include those on the perfect crystal, and the semilocal search for the defect's structures."]}}